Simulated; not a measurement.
{"formula": "Hf3MoZn2", "space_group": "Cmmm", "property": "orbital make-up of the electronic states", "method": {"name": "r²SCAN, with Löwdin's projections of the states", "program": "our DFT code", "known_error": "In our tests on 61 crystals, our DFT code and VASP agreed within 0.05 eV on a centre and 1 point on a share nine times in ten, but another choice of orbitals often changes a share by 10 to 60% of itself, and typically moves a centre by 0.1 eV, or by 0.3 for an early metal's d and 0.7 for a metal's p."}, "notes": ["Our DFT code projects the states on free atoms' orbitals, made orthogonal by Löwdin's method, and our own script averages over energy, so counts and shares are approximate.", "A shell's centre is the mean energy of the middle 80% of its filled states, over all its element's atoms, and its marks are the means around their 10% and 90% points. Its count includes its share of the bonds, so a formally empty shell has one too.", "In our tests against measurement (in arXiv:1505.05245 and arXiv:2007.11150), r²SCAN put the d states of Zn and Cd 1.6 to 3.2 eV too high.", "Energies are from the Fermi level, and states are counted down to −17 eV. A shell may have gaps between its marks, so its centre is a mean and needn't be a level. Weight in a distant band can pull a mark far out, and the centre too.", "Densities of states are of both spins, and are converged to about 5%, except beside narrow peaks and in dips. Those at the Fermi level are averaged over about 0.1 eV, so beside a steep edge they take in its tail.", "The rest of the states lies in shells that aren't named, such as most elements' outer s, or in no orbital, as between the atoms. Most metals' empty p shells aren't projected on, so their neighbours' counts and shares take in part of that weight.", "These states are calculated without spin–orbit coupling, which would split Hf 5d."], "values": {"filled_shells": {"Hf 5d": {"electrons_per_atom": 3.3, "centre_eV": -1.87, "lower_mark_eV": -4.8, "upper_mark_eV": -0.4}, "Mo 4d": {"electrons_per_atom": 5.6, "centre_eV": -1.61, "lower_mark_eV": -3.2, "upper_mark_eV": -0.6}, "Zn 3d": {"electrons_per_atom": 9.9, "centre_eV": -7.2, "lower_mark_eV": -7.4, "upper_mark_eV": -7.0}}, "states_at_the_fermi_level_per_eV_per_atom": 0.76, "mean_states_per_eV_per_atom_in_ranges_from_the_fermi_level": {"−1.5 to 0 eV": 1.01, "−0.3 to 0 eV": 0.73, "0 to 0.3 eV": 0.69, "0 to 1.5 eV": 0.45}, "shares_at_the_fermi_level_percent": {"Hf 5d": 68, "Mo 4d": 11, "Zn 3d": 1, "the rest": 20}, "states_at_the_fermi_level_per_eV_per_atom_of_its_element": {"Hf 5d": 1.03, "Mo 4d": 0.5, "Zn 3d": 0.026}}, "structure": {"cell": {"a": 4.693, "b": 14.14, "c": 6.526}, "sites": [["Hf", "4k", 0, 0, 0.2469], ["Hf", "8n", 0, 0.3315, 0.2426], ["Mo", "4i", 0, 0.1626, 0], ["Zn", "2b", 0.5, 0, 0], ["Zn", "2c", 0.5, 0, 0.5], ["Zn", "4j", 0, 0.1663, 0.5]], "relaxed_in": "r²SCAN", "starting_structure": "a calculated one from the Alexandria database"}, "ground_state": {"method": "r²SCAN", "program": "our DFT code", "energy_above_hull_meV_per_atom": 5, "magnetic_order": "none"}, "notes_on_the_results": {"notes": ["Within 1.5 eV of the Fermi level the density of states, per eV and atom and averaged over about 0.1 eV, is highest (1.43) at −1.05 eV. It stays above half of that from −1.68 to −0.43 eV, which reaches beyond those 1.5 eV. Within 1.5 eV of the Fermi level it is lowest (0.18) at +0.75 eV."]}, "run_times": {"this_property": ["Our DFT code, r²SCAN single point with density of states (12 atoms, 384 k-points, 2,250-point k-mesh for the density of states): 73 s on 16 vCPUs (AMD EPYC)."]}}